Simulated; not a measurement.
{"formula": "NaYSe2", "space_group": "R-3m", "property": "spin–orbit splittings at the band edges", "method": {"name": "r²SCAN with spin–orbit coupling", "program": "dft", "known_error": "In our tests on 11 semiconductors with no atom heavier than tellurium, r²SCAN's split-off energies were typically 5% under the measured ones (in Carrier and Wei, arXiv:cond-mat/0403409), while its gaps are usually too narrow, and its spin splittings have had only one test against measurement (Sakano et al., arXiv:1205.3005)."}, "notes": ["The bands, and so the gap, were made self-consistent with spin–orbit coupling, with no atom moved.", "The crystal has an inversion, which with time reversal keeps every level twofold, so no band's spins are split.", "Coordinates of k are in the reciprocal axes of the conventional cell.", "The remaining notes are on the crystal's structure and ground state.", "The gap in r²SCAN+rVV10 is typically 20 to 30% too narrow, by our tests."], "structure": {"cell": {"a": 4.114, "c": 20.597}, "sites": [["Na", "3a", 0, 0, 0], ["Y", "3b", 0, 0, 0.5], ["Se", "6c", 0, 0, 0.2444]], "relaxed_in": "r²SCAN+rVV10", "starting_structure": "a calculated one from the Materials Project"}, "values": {"r²SCAN_gap_without_the_coupling_eV": 2.25, "r²SCAN_gap_with_the_coupling_eV": 2.11, "valence_top_at": "Γ", "conduction_bottom_at": "zone-boundary point k = (0, 0.5, 1)", "valence_split_off_energy_eV": 0.41, "valence_spin_splitting_meV": 0, "valence_spin_splitting_coefficient_α_eV_Å": 0, "conduction_spin_splitting_meV": 0, "conduction_spin_splitting_coefficient_α_eV_Å": 0}, "ground_state": {"method": "r²SCAN+rVV10", "program": "dft", "energy_above_hull_meV_per_atom": 0, "magnetic_order": "none"}, "notes_on_the_results": {"notes": ["Without the coupling, the valence edge at Γ has three levels within 130 meV. With it, the second pair of levels there lies 84 meV lower than the first, and the third 471 meV lower. That fits one threefold level which the crystal field has split, with a split-off energy of 414 meV, though the levels' orbitals weren't examined.", "Without the coupling, the conduction edge isn't a threefold level that lies clear of the other bands, so it gets no split-off energy."]}, "run_times": {"this_property": ["r²SCAN single point, 2 runs (4 atoms): 5 s (108 k-points) and 6 s (400 k-points) on 4 vCPUs (AMD EPYC).", "r²SCAN single point with band energies, 2 runs (4 atoms, 108 k-points): 5 s (bands at 68 k-points) and 6 s (bands at 20 k-points) on 4 vCPUs (AMD EPYC).", "r²SCAN+SOC single point with band energies (4 atoms, 108 k-points, with a search for the band edges over many further k-points): 4 s on 16 vCPUs (AMD EPYC).", "Together these used 2.5 vCPU-minutes."]}}